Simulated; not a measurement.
{"formula": "CsCaGaTe3", "space_group": "Cmcm", "property": "relaxed structure and formation energy", "method": {"name": "r²SCAN+rVV10", "program": "dft"}, "notes": ["A learned potential took the relaxation's first steps, and DFT finished it. No distortion of lower symmetry was looked for, except any that an order of spins or orbitals brings, so the crystal may be unstable against one.", "The values with spin–orbit coupling rest on a further run, with no atom moved. All the others leave it out.", "The hull is built from a list of measured and predicted phases of these elements, in the same method. Most of those were relaxed by a learned potential and then loosely by DFT, which in a few left the potential's cell as it was.", "A label such as Te1 counts that element's sites, in the structure's order.", "The formation energy is relative to bcc Cs, fcc Ca, α-Ga and trigonal Te.", "Our list of phases has no other structure of this formula, so none was compared.", "Without spin–orbit coupling, a narrow gap in r²SCAN+rVV10 of a compound of Sb, Te, Hg or Tl can be too wide as well as too narrow.", "With spin–orbit coupling a gap in r²SCAN+rVV10 is usually too narrow, so it needn't be nearer the real one than the gap without."], "structure": {"cell": {"a": 4.404, "b": 16.815, "c": 12.026}, "sites": [["Cs", "4c", 0, 0.2602, 0.25], ["Ca", "4a", 0, 0, 0], ["Ga", "4c", 0, 0.548, 0.25], ["Te", "4c", 0, 0.9473, 0.25], ["Te", "8f", 0, 0.3733, 0.5656]], "relaxed_in": "r²SCAN+rVV10", "before_relaxation": {"source": "a calculated one from the Open Quantum Materials Database", "space_group": "Cmcm", "cell": {"a": 4.473, "b": 17.332, "c": 12.238}, "sites": [["Cs", "4c", 0, 0.2536, 0.25], ["Ca", "4a", 0, 0, 0], ["Ga", "4c", 0, 0.5436, 0.25], ["Te", "4c", 0, 0.9452, 0.25], ["Te", "8f", 0, 0.3782, 0.5677]]}}, "values": {"formation_energy_eV_per_atom": -1.201, "energy_above_hull_meV_per_atom": 38, "cohesive_energy_eV_per_atom": 3.46, "band_gap_eV": 0.96, "gap_is_direct": true, "least_direct_gap_eV": 0.96, "density_g_per_cm3": 4.67, "volume_Å3_per_atom": 37.1, "magnetic_order": "none", "formation_energy_with_spin_orbit_eV_per_atom": -1.195, "band_gap_with_spin_orbit_eV": 0.82, "least_direct_gap_with_spin_orbit_eV": 0.82, "dimensions_of_bonding": 3, "is_polar": false, "nearest_neighbours_Å": {"Ga–Te": 2.58, "Ca–Te": 3.13, "Cs–Te": 3.84}, "neighbours": {"Cs": "8 Te (2 at 3.84, 4 at 3.85 and 2 at 4.25 Å) and 2 Ga at 4.19 Å", "Ca": "6 Te (2 at 3.13 and 4 at 3.16 Å) [CaTe₆ octahedron]", "Ga": "4 Te (2 at 2.58 and 2 at 2.78 Å) [GaTe₄ tetrahedron, angles 105 to 118°]", "Te1": "2 Ga at 2.78 Å (105° apart), 2 Ca at 3.13 Å and 2 Cs at 3.84 Å", "Te2": "1 Ga at 2.58 Å, 2 Ca at 3.16 Å and 3 Cs (2 at 3.85 and 1 at 4.25 Å)"}, "shortest_distances_of_other_pairs_Å": {"Ca–Ga": 3.81}, "lowest_mixture_of_other_formulas": [{"formula": "CsGaTe2", "space_group": "C2/c", "share_of_atoms": 0.667, "formation_energy_eV_per_atom": -0.895, "structure_is_from": "the Materials Project"}, {"formula": "CaTe", "space_group": "Fm-3m", "share_of_atoms": 0.333, "formation_energy_eV_per_atom": -1.927, "structure_is_from": "the Materials Project"}], "energy_above_that_mixture_meV_per_atom": 38}, "notes_on_the_results": {"notes": ["Through its 6 Te, Ca shares edges with 2 Ca and 4 Ga, and corners with 2 Ca (Ca–Te–Ca 147°). Through its 4 Te, Ga shares edges with 4 Ca, and corners with 2 Ga (Ga–Te–Ga 105°). That count leaves out Cs.", "No moments survive from a start with parallel spins.", "The band gap is direct, at Γ."], "on_the_method": {"known_error": "On compounds with a large volume per atom in our tests, it missed measured formation enthalpies by 0.06 eV per atom and volumes by 1.7% on average. Its competing phases and elements may have used any of our builds. Put on one zero, their energies agreed within 0.13 meV per atom in nine of ten, but about one magnetic run in fifty ended in another state."}}, "run_times": {"relaxation_and_ground_state": ["The learned potential PET-MAD, first guess at the structure, which DFT may not use (12 atoms): 11 s on 4 vCPUs (Intel Xeon).", "r²SCAN+rVV10 single point, 2 runs (12 atoms, 24 k-points): 14 s and 34 s (spin-polarised) on 4 vCPUs (Intel Xeon).", "r²SCAN+rVV10 relaxation, 2 runs (12 atoms): 8 s (40 k-points, 8 steps) and 21 s (120 k-points, 2 steps) on 16 vCPUs.", "r²SCAN+rVV10 single point with band energies, 2 runs (12 atoms, 81 k-points): 11 s (bands at 11 k-points) and 23 s (bands at 82 k-points) on 16 vCPUs (Intel Xeon).", "r²SCAN+rVV10+SOC single point with band energies, 2 runs (12 atoms, 24 k-points): 30 s (bands at 9 k-points) and 32 s (with a search for the band edges over many further k-points) on 16 vCPUs (Intel Xeon).", "Together these used 37 vCPU-minutes."]}}